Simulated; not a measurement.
{"formula": "C13H9CoN5O5", "space_group": "C2/c", "property": "effective masses", "method": {"name": "r²SCAN+rVV10 without spin–orbit coupling or phonons, as the bare bands' conductivity masses, averaged over each edge's carriers at 300 K", "program": "The DFT code and BoltzTraP2 26.3.1"}, "notes": ["A carrier's mass is the harmonic mean over directions.", "The distance to the next band is the least at one k-point, among the states within 0.1 eV of the edge.", "A density-of-states mass is that of one band with both spins which would hold as many carriers.", "The moments are held in their order, which a real crystal may have lost at 300 K. Another order, even of nearly the same energy, can halve or double a heavy mass.", "Values are capped at 50 mₑ. A heavier mass is only rough, and the interpolation's noise can make it far too light.", "Coordinates of k are in the reciprocal axes of the conventional cell.", "The remaining notes are on the crystal's structure and ground state.", "Without a U, the gap in r²SCAN+rVV10 of a compound with moments on an open d shell can be several times too narrow.", "r²SCAN+rVV10 can choose the wrong magnetic order, or give one to a crystal that really has none."], "caution": "Some of these results are doubtful; see the notes after them.", "structure": {"cell": {"a": 12.347, "b": 13.637, "c": 7.371, "beta": 94.43}, "sites": [["Co", "4a", 0, 0, 0], ["C", "4e", 0, 0.1752, 0.25], ["C", "4e", 0, 0.2853, 0.25], ["C", "4e", 0, 0.4888, 0.25], ["C", "8f", 0.0812, 0.3355, 0.1676], ["C", "8f", 0.0839, 0.4374, 0.1768], ["C", "8f", 0.1785, 0.409, 0.5934], ["C", "8f", 0.2204, 0.1096, 0.4587], ["C", "8f", 0.2299, 0.0473, 0.9241], ["O", "4e", 0, 0.9176, 0.25], ["O", "8f", 0.0375, 0.1337, 0.1159], ["O", "8f", 0.0873, 0.2214, 0.7464], ["N", "4e", 0, 0.822, 0.25], ["N", "8f", 0.1638, 0.023, 0.4686], ["N", "8f", 0.1723, 0.4903, 0.1146], ["H", "4e", 0, 0.568, 0.25], ["H", "8f", 0.1123, 0.3602, 0.6145], ["H", "8f", 0.1417, 0.294, 0.1018], ["H", "8f", 0.1847, 0.1786, 0.4928], ["H", "8f", 0.2078, 0.1234, 0.9092]], "relaxed_in": "r²SCAN+rVV10", "starting_structure": "a measured one from the Crystallography Open Database"}, "values": {"electron_mass_mₑ": 13, "electron_masses_by_direction_mₑ": {"at 3° from a": 6.3, "along b": 17, "at 3° from the normal to the ab plane": "over 50"}, "electron_density_of_states_mass_mₑ": 7.2, "effective_density_of_conduction_states_at_300_K_per_cm3": 4.9e+20, "conduction_bottom_at": "zone-boundary point k = (0.5, 0.5, 0)", "distance_to_the_next_conduction_band_of_its_spin_eV": 0.0, "distance_to_the_conduction_bottom_of_the_other_spin_eV": 0.52, "hole_mass_mₑ": 44, "hole_masses_by_direction_mₑ": {"along c": 16, "normal to the bc plane": "over 50", "along b": "over 50"}, "hole_density_of_states_mass_mₑ": 10, "effective_density_of_valence_states_at_300_K_per_cm3": 8e+20, "valence_top_at": "zone-boundary point k = (0, 1, 0)", "distance_to_the_next_valence_band_of_its_spin_eV": 0.0, "distance_to_the_valence_top_of_the_other_spin_eV": 0.18}, "ground_state": {"method": "r²SCAN+rVV10", "program": "dft", "energy_above_hull_meV_per_atom": 321, "magnetic_order": "ferromagnetic", "kind_of_order_is_decided_in_this_method": false}, "notes_on_the_results": {"notes": ["Electrons, whose edge lies at the zone-boundary point k = (0.5, 0.5, 0): 6.33 mₑ at 3° from a, 17.1 along b and 64 at 3° from the normal to the ab plane, with a harmonic mean of 12.9. Their density-of-states mass, that of one band with both spins which would hold as many carriers as all their valleys do, is 7.21 mₑ. At the edge's own wavevector, the next band of its spin lies 0.12 eV higher. Among the states within 0.1 eV of the edge, that vertical distance falls to zero. The other spin's edge lies about 0.52 eV higher.", "The valence band comes within 0.02 eV of its top at the zone-boundary point k = (0.5, 0.5, 0) too.", "Holes, whose edge lies at the zone-boundary point k = (0, 1, 0): 15.6 mₑ along c, 380 normal to the bc plane and 600 along b, with a harmonic mean of 43.8. Their band comes within 0.02 eV of that edge at the zone-boundary point k = (0.5, 0.5, 0), where the gap counts as direct. Their density-of-states mass, that of one band with both spins which would hold as many carriers as all their valleys do, is 10.1 mₑ. At the edge's own wavevector, the next band of its spin lies 0.07 eV lower. Among the states within 0.1 eV of the edge, that vertical distance falls to zero. The other spin's edge lies about 0.18 eV lower.", "HSE06 puts the valence top at zone-boundary point k = (0.5, 0.5, 0), so the holes' masses may differ from these.", "The gap of these bands, 1.68 eV, is well under HSE06's, 3.85, but HSE06 can overstate the gaps of such compounds, so either may be the nearer.", "The remaining notes are on the crystal's structure and ground state.", "The magnetic order is undecided, since the lowest states are too close to rank with confidence."], "on_the_method": {"known_error": "We have no test on magnets or on bands as narrow as its electrons' and holes', whose masses depend strongly on the functional, and whose real carriers often hop as small polarons."}}, "run_times": {"this_property": ["r²SCAN+rVV10 single point with band energies, 4 runs (66 atoms, 64 k-points, spin-polarised): from 70 s (bands at 32 k-points) to 3.1 min (bands at 320 k-points) on 16 vCPUs (AMD EPYC), summing to 8.9 min.", "BoltzTraP2, band interpolation and Boltzmann transport (66 atoms, 10 bands, 197 irreducible k-points): 3 s on 4 vCPUs (AMD EPYC).", "Together these used 2.4 vCPU-hours."]}}